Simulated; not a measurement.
{"formula": "CsLiCeCl6", "space_group": "P-31c", "property": "refractive index and optical absorption", "method": {"name": "r²SCAN+rVV10 by independent particles, moved to HSE06's gap, without excitons, local fields, phonons or spin–orbit coupling", "program": "dft", "known_error": "In our tests on 54 crystals with direct gaps over 1.2 eV, it missed the refractive index measured below the gap by 3% on average, while Abbe numbers were about a quarter too high, and absorption near the edge was often only half the measured."}, "notes": ["r²SCAN+rVV10 misplaces the f levels of Ce, so the transitions from or to them are unreliable.", "The onsets share the error of HSE06's gap. In our three tests on gaps that end in an empty f level, HSE06 without spin–orbit coupling lay 0 to 1.1 eV above the measured optical gap.", "The remaining notes are on the crystal's structure and ground state.", "The gap of a halide in r²SCAN+rVV10 is typically 25 to 35% too narrow, by our tests."], "caution": "Some of these results are doubtful; see the notes after them.", "values": {"refractive_index_at_long_wavelengths": 1.7, "electronic_permittivity": 2.9, "refractive_index_at_589_nm": 1.76, "refractive_index_at_589_nm_by_polarisation": {"across c": 1.77, "along c": 1.74}, "birefringence_at_long_wavelengths": 0.019, "birefringence_at_589_nm": 0.027, "abbe_number": 14, "onset_of_direct_absorption_at_1_per_μm_eV": 3.46, "onset_above_band_gap_eV": 0.17, "onset_of_direct_absorption_at_10_per_μm_eV": 3.5, "direct_absorption_at_589_nm_per_μm": 0, "efficiency_of_an_ideal_solar_cell_0.5_μm_thick_by_direct_absorption_percent": 1.6}, "structure": {"cell": {"a": 6.698, "c": 15.491}, "sites": [["Cs", "2b", 0, 0, 0], ["Li", "2c", "1/3", "2/3", 0.25], ["Ce", "2d", "2/3", "1/3", 0.25], ["Cl", "12i", 0.0068, 0.3723, 0.1534]], "relaxed_in": "r²SCAN+rVV10", "starting_structure": "a calculated one from the Alexandria database"}, "ground_state": {"method": "r²SCAN+rVV10", "program": "dft", "energy_above_hull_meV_per_atom": 47, "magnetic_order": "none"}, "notes_on_the_results": {"notes": ["Every transition is moved up by 1.35 eV, which makes the least direct gap 3.29 eV, as in HSE06. That is also its band gap.", "The transition across r²SCAN+rVV10's least direct gap, at M, is forbidden or nearly so: its Kane energy 2|p|²/m is under 0.01 eV. No transition at that point up to 3.0 eV higher has a mean Kane energy of 1 eV.", "The polarisations' onsets lie close together: their spread, from where one reaches 1 per μm to where all do, is 0.01 eV.", "Up to 10 eV, the mean ε₂, smoothed by 0.1 eV, has peaks of 2.1 at 3.7 eV, 2.5 at 5.3 eV and 3.6 at 7.9 eV.", "Spin–orbit coupling, which is left out, narrows the band gap by 0.08 eV, and may move the onsets by as much."]}, "run_times": {"this_property": ["HSE06 single point (18 atoms, 32 k-points): 44 s on 32 vCPUs (AMD EPYC).", "r²SCAN+rVV10 single point with independent-particle optics (18 atoms, 48 k-points, 194 bands, k·p interpolation between the k-points): 75 s on 4 vCPUs (AMD EPYC).", "r²SCAN+rVV10 single point with independent-particle optics (18 atoms, 48 k-points, 1 k-point for the optics, 60 empty bands): 50 s on 4 vCPUs (AMD EPYC).", "Together these used 32 vCPU-minutes."]}}